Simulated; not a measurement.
{"formula": "Ca2CeZrP4", "space_group": "P2/m", "property": "refractive index and optical absorption", "method": {"name": "r²SCAN by independent particles, moved to HSE06's gap, without excitons, local fields, phonons or spin–orbit coupling", "program": "dft", "known_error": "In our tests on 54 crystals with direct gaps over 1.2 eV, it missed the refractive index measured below the gap by 3% on average, while Abbe numbers were about a quarter too high, and absorption near the edge was often only half the measured."}, "notes": ["r²SCAN misplaces the f levels of Ce, so the transitions from or to them are unreliable.", "The onsets share the error of HSE06's gap. In our three tests on gaps that end in an empty f level, HSE06 without spin–orbit coupling lay 0 to 1.1 eV above the measured optical gap.", "The remaining notes are on the crystal's structure and ground state.", "r²SCAN leaves the 4f electron of trivalent Ce at the Fermi level, which can make an insulator a metal. A partly filled 4f shell has several states in r²SCAN, and a calculation can end in one that is up to 0.1 eV per atom above the lowest."], "caution": "The crystal's structure or ground state is in some doubt; see the notes after the results.", "values": {"refractive_index_at_long_wavelengths": 4.13, "electronic_permittivity": 17.0, "refractive_index_at_589_nm": 3.17, "refractive_index_at_589_nm_by_polarisation": {"along a": 3.1, "along b": 3.32, "perpendicular to the ab plane": 3.17}, "birefringence_at_long_wavelengths": 0.566, "birefringence_at_589_nm": 0.213, "abbe_number": null, "onset_of_direct_absorption_at_1_per_μm_eV": 0.66, "onset_above_band_gap_eV": 0.27, "onset_of_direct_absorption_at_10_per_μm_eV": 1.13, "direct_absorption_at_589_nm_per_μm": 46, "efficiency_of_an_ideal_solar_cell_0.5_μm_thick_by_direct_absorption_percent": 8.4}, "structure": {"cell": {"a": 6.936, "b": 4.002, "c": 7.01, "beta": 109.05}, "sites": [["Ca", "1a", 0, 0, 0], ["Ca", "1e", 0.5, 0.5, 0], ["Ce", "1f", 0, 0.5, 0.5], ["Zr", "1g", 0.5, 0, 0.5], ["P", "2m", 0.2555, 0, 0.7294], ["P", "2n", 0.268, 0.5, 0.2747]], "relaxed_in": "r²SCAN", "starting_structure": "a calculated one from the Alexandria database"}, "ground_state": {"method": "r²SCAN", "program": "dft", "energy_above_hull_meV_per_atom": 14, "magnetic_order": "none"}, "notes_on_the_results": {"notes": ["Every transition is moved up by 0.10 eV, which makes the least direct gap 0.39 eV, as in HSE06. That is also its band gap.", "The transition across r²SCAN's least direct gap, at Γ, is weak: its Kane energy 2|p|²/m is 0.33 eV, as a mean over polarisations. That is summed over the 2 transitions within about 0.03 eV of the lowest. The first transition at that point whose mean Kane energy is 1 eV or more lies 0.64 eV higher.", "Some polarisation reaches 1 per μm at 0.45 eV, and at 0.96 eV all of them do, a spread of 0.51 eV. The first polarisation lies along b and the last at 11° from c, 90° apart.", "Up to 7 eV, the mean ε₂, smoothed by 0.1 eV, has peaks of 19 at 1.7 eV and 9.7 at 5.4 eV.", "Light of 589 nm lies above the direct gap, so the index there is the real part of a complex one, which we haven't tested and which can change fast with the wavelength. The mean index doesn't rise from 656 nm to 486, where it is 3.37 and 2.64, so it has no Abbe number.", "Sunlight (AM1.5G) offers 67.0 mA/cm² above the band gap of 0.39 eV, of which a film 500 nm thick on a mirror, with no reflection at its front, absorbs 61.7. With only the radiative loss of a perfect absorber with that gap, a film's efficiency would be 8.4%.", "The remaining notes are on the crystal's structure and ground state.", "In r²SCAN, a gap as narrow as this crystal's is often half the real one, or less.", "Its Ce comes out tetravalent, with no moment, which is doubtful in a compound without N, O, F or Cl: in our tests Ce was trivalent in all 30 such compounds that had a gap and a measured structure, though most of their formulas ask for that. So the real crystal, if it exists, may have moments on Ce, and then a narrower gap or none, whatever the method's usual error."]}, "run_times": {"this_property": ["HSE06 single point with band energies, 2 runs (8 atoms, 80 k-points): 2.0 min (bands at 5 k-points) and 2.2 min (bands at 6 k-points) on 16 vCPUs (Intel Xeon).", "r²SCAN single point with independent-particle optics (8 atoms, 168 k-points, 84-point k-mesh for the optics, 94 bands, k·p interpolation between the k-points): 74 s on 4 vCPUs (Intel Xeon).", "r²SCAN single point with independent-particle optics (8 atoms, 168 k-points, 1 k-point for the optics, 38 empty bands): 46 s on 4 vCPUs (Intel Xeon).", "Together these used 75 vCPU-minutes."]}}